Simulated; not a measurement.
{"formula": "Sr3Zn4Sn2", "space_group": "C2/m", "property": "relaxed structure and formation energy", "method": {"name": "r²SCAN", "program": "dft", "known_error": "On alloys and other crystals with few anions or none in our tests, it missed measured formation enthalpies by 0.05 eV per atom and volumes by 1.5% on average. Its competing phases and elements may have used any of our builds. Put on one zero, their energies agreed within 0.13 meV per atom in nine of ten, but about one magnetic run in fifty ended in another state."}, "notes": ["A learned potential took the relaxation's first steps, and DFT finished it. No distortion of lower symmetry was looked for, except any that an order of spins or orbitals brings, so the crystal may be unstable against one.", "The values with spin–orbit coupling rest on a further run, with no atom moved. All the others leave it out.", "The hull is built from a list of measured and predicted phases of these elements, in the same method. Most of those were relaxed by a learned potential and then loosely by DFT, which in a few left the potential's cell as it was.", "The states at the Fermi level are averaged over about 0.1 eV.", "A label such as Sr1 counts that element's sites, in the structure's order.", "The formation energy is relative to fcc Sr (ferromagnetic in r²SCAN, unlike the real metal; the moments lower that metal by about 8 meV per Sr atom), hcp Zn and grey Sn.", "Our list of phases has no other structure of this formula, so none was compared.", "r²SCAN puts grey tin, the reference for Sn, about 0.1 eV per atom too far below white tin, the metal (against the real difference in Mehl et al., arXiv:2010.07168). So a metal's formation energy can be about 0.1 eV too high for each Sn atom, as our fit to measured intermetallics also finds, with a wide scatter. That changes its energy above the hull only where elemental Sn is a competing phase."], "values": {"formation_energy_eV_per_atom": -0.482, "energy_above_hull_meV_per_atom": 40, "cohesive_energy_eV_per_atom": 2.46, "band_gap_eV": 0.0, "states_at_fermi_level_per_eV_per_atom": 0.37, "unenhanced_sommerfeld_coefficient_mJ_per_K2_per_mol_of_atoms": 0.88, "density_g_per_cm3": 5.23, "volume_Å3_per_atom": 26.85, "magnetic_order": "none", "formation_energy_with_spin_orbit_eV_per_atom": -0.483, "band_gap_with_spin_orbit_eV": 0.0, "states_at_fermi_level_with_spin_orbit_per_eV_per_atom": 0.37, "dimensions_of_bonding": 3, "is_polar": false, "nearest_neighbours_Å": {"Zn–Zn": 2.53, "Zn–Sn": 2.72, "Sr–Zn": 3.4}, "neighbours": {"Sr1": "8 Zn (2 at 3.41, 4 at 3.45 and 2 at 3.52 Å) and 4 Sn at 3.41 Å", "Sr2": "8 Zn at 3.40 to 3.51 Å and 4 Sn (2 at 3.44, 1 at 3.46 and 1 at 3.49 Å)", "Zn1": "1 Zn at 2.53 Å, 2 Sn at 2.72 Å and 6 Sr at 3.40 to 3.52 Å", "Zn2": "2 Zn at 2.60 Å, 1 Sn at 2.74 Å and 6 Sr (2 at 3.41, 2 at 3.45 and 2 at 3.47 Å)", "Sn": "3 Zn (2 at 2.72 and 1 at 2.74 Å) and 6 Sr at 3.41 to 3.49 Å"}, "lowest_mixture_of_other_formulas": [{"formula": "SrZnSn", "space_group": "P6_3/mmc", "share_of_atoms": 0.5, "formation_energy_eV_per_atom": -0.62, "structure_is_from": "the Materials Project"}, {"formula": "SrZn5", "space_group": "Pnma", "share_of_atoms": 0.333, "formation_energy_eV_per_atom": -0.26, "structure_is_from": "the Materials Project"}, {"formula": "Sr2Sn", "space_group": "Pnma", "share_of_atoms": 0.167, "formation_energy_eV_per_atom": -0.753, "structure_is_from": "the Materials Project"}], "energy_above_that_mixture_meV_per_atom": 40}, "structure": {"cell": {"a": 11.823, "b": 4.605, "c": 9.184, "beta": 104.85}, "sites": [["Sr", "2a", 0, 0, 0], ["Sr", "4i", 0.3322, 0, 0.3339], ["Zn", "4i", 0.0512, 0, 0.3947], ["Zn", "4i", 0.276, 0, 0.9507], ["Sn", "4i", 0.3906, 0, 0.7259]], "relaxed_in": "r²SCAN", "before_relaxation": {"source": "a calculated one from the Alexandria database", "space_group": "C2/m", "cell": {"a": 11.803, "b": 4.679, "c": 9.254, "beta": 106.21}, "sites": [["Sr", "2a", 0, 0, 0], ["Sr", "4i", 0.332, 0, 0.3325], ["Zn", "4i", 0.0526, 0, 0.3961], ["Zn", "4i", 0.2766, 0, 0.9526], ["Sn", "4i", 0.3911, 0, 0.726]]}}, "notes_on_the_results": {"notes": ["The relaxed crystal is itself among the listed phases, one from Alexandria.", "No lower state came from starting with parallel spins."]}, "run_times": {"relaxation_and_ground_state": ["The learned potential PET-MAD, first guess at the structure, which DFT may not use (9 atoms): 15 s on 4 vCPUs (AMD EPYC).", "r²SCAN single point, 2 runs (9 atoms): 12 s (162 k-points, light settings) and 16 s (50 k-points, spin-polarised) on 4 vCPUs (AMD EPYC).", "r²SCAN single point, 3 runs (9 atoms): from 10 s (450 k-points) to 12 s (162 k-points, spin-polarised, light settings) on 16 vCPUs (AMD EPYC), summing to 33 s.", "r²SCAN relaxation, 2 runs (9 atoms): 15 s (192 k-points, 5 steps) and 21 s (450 k-points, 4 steps) on 16 vCPUs (AMD EPYC).", "r²SCAN single point with band energies (9 atoms, 200 k-points, bands at 282 k-points): 16 s on 16 vCPUs (AMD EPYC).", "r²SCAN single point with density of states (9 atoms, 100 k-points, 800-point k-mesh for the density of states): 17 s on 16 vCPUs (AMD EPYC).", "r²SCAN+SOC single point with density of states (9 atoms, 100 k-points, 800-point k-mesh for the density of states): 45 s on 16 vCPUs (AMD EPYC).", "Together these used 42 vCPU-minutes."]}}